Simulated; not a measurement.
{"title": "On InF₃(01-12), one In atom takes 2 SCH₃ in exchange for the surface's halide", "sort": "ligand exchange", "process": "A model of a step in thermal atomic layer etching. Materials and reagents are varied systematically, so this pair needn't be a known or workable etch.", "surface": "InF₃(01-12). The reacting atom is one of the top In atoms, chosen for its low coordination. It starts with 6 F as neighbours, of which no F is terminal.", "notation": "Each energy is that of its equation's right side less the left, so it's negative where energy is released. What isn't in square brackets is a gas.", "series": [{"series": "On fluorides and fluorinated surfaces, a metal atom takes 2 SCH₃ in exchange for the surface's halide", "what_changes": "the surface", "here": "InF₃(01-12)"}, {"series": "On InF₃(01-12), one In atom takes 2 of an anionic ligand in exchange for the surface's halide", "what_changes": "the ligand", "here": "SCH₃"}, {"series": "On InF₃(01-12), one In atom takes one SCH₃ after another", "what_changes": "their number", "here": 2}], "method": {"slab": "The slab was cut from the crystal, at r²SCAN+rVV10's lattice, as a stoichiometric and nonpolar one whose ending the learned potential PET-MAD chose. Both its sides were relaxed in r²SCAN+rVV10 before its lowest atoms were held. As it relaxed, the face rebuilt itself, so that its top octahedra share edges in pairs, and none has a terminal F. For this record DFT relaxed all but the 24 held atoms of the slab's 96 (In₂₄F₇₂), in a periodic cell of 11.46 by 11.74 Å at 61° (1.17 nm²) that is 30 Å high.", "dft": "Plane-wave PAW DFT in our DFT code, with a cutoff of 570 eV (around which the plane waves fade out), the Γ point alone, Gaussian smearing of 0.02 eV and a dipole correction. Each gas is one molecule in a box, at the same cutoff. Structures were converged on r²SCAN+rVV10's own forces, to 0.03 eV/Å unless a doubt says otherwise, by our optimiser, in which a learned potential only chooses the next point. Each energy is then a single point with a search for lower electronic states, magnetic ones included. The values in HSE06-D3(BJ), rev-vdW-DF2, RPBE and ωB97M-V are such single points on r²SCAN+rVV10's structures, and not those methods' own minima or saddles. RPBE has no dispersion term, so can put a state that dispersion binds, as it does a large adsorbed molecule, far too high.", "search": "Each changed surface was searched with the potential PET-MAD-S 1.6, learned from r²SCAN without spin, with D3(BJ) added, in 144 to 480 relaxations from random starts, short hot dynamics, ligands placed anew and hops of anions. Only forms in which every ligand is whole and bonded to the reacting atom, and no other metal atom has moved by over 1.6 Å, were counted. Those counts include a deeper search, from new starts and with more moves of anions, for the surface with 2 SCH₃ on its In atom and 2 F fewer and the surface without its In atom and 3 F. The vacancy was also searched without the limit on moves, which found nothing over 0.1 eV below the given form. More starts were then made from these states' forms and their relatives' (with other ligands, or more or fewer, on this slab or a like one), and most were first relaxed and ranked with a second learned potential. Such a start led DFT to the given form of [the surface without its In atom and 3 F]. This record's counts and times leave out that ranking, and the starts that weren't kept. Molecules' shapes and spins were searched with the learned potential OrbMol-v2. DFT relaxed the lowest one or few of each, and its own lowest is given. A lower form may exist.", "crystal": "The bulk crystal is InF₃ in the space group R-3c, relaxed in r²SCAN+rVV10, with a 5×5×5 mesh of k-points."}, "known_errors": ["This sort missed our check against the temperatures at which chlorosilanes and TiCl₄ begin to etch fluoride powders, which tests only an order. Over 17 cases, the energy of an atom's whole removal from one flat face in r²SCAN+rVV10 put 28 of 38 like pairs (74%) in the measured order, where the mark was 75% and chance gives 50%. Those cases rest on seven slabs, and no other ligand or sort of surface was tested.", "A search with twice the effort and another seed led DFT to a form of one of the changed surfaces over 0.1 eV lower in 11 of 46 repeated cases (by up to 1.33 eV). Those repeats were made without any deeper search. On halides, slabs with 1.5 to 2.1 times the atoms changed 12 cases' energies by 0.076 eV on average (2.1% of their mean size), and by at most 0.22. VASP, on the same structures and where it found the same total moments, changed 26 cases' energies by 0.035 eV on average (1.3% of their mean size), and by at most 0.18. A finer k-mesh changed 24 cases' energies by 0.007 eV on average (0.2% of their mean size), and by at most 0.08.", "With two or more ligands on the atom, one search alone can miss a far lower form. ", "Molecules and crystals passed our check of the changes between like cases, against measured or tabulated enthalpies, which include the vibrations that these energies lack. r²SCAN+rVV10's mean errors, with their shares of the enthalpies' mean size, were 0.17 eV (5%) for 19 sublimations of halides, 0.10 eV (9%) for 13 gaseous dimers and adducts, 0.31 eV (33%) for 9 gas reactions that each exchange two to four F for Cl (half of it from InF₃ alone) and 0.33 eV (35%) for 4 reactions that form gaseous acetylacetonates. In the first two groups its values mostly lie above the enthalpies. On r²SCAN+rVV10's structures the four shares were 4, 8, 50 and 52% in HSE06-D3(BJ); 11, 10, 39 and 46% in rev-vdW-DF2; 43, 42, 41 and 53% in RPBE; 4, 5, 35 and 24% in ωB97M-V.", "Energies are electronic ones, extrapolated to no smearing, with no zero-point, thermal or entropy terms and no spin–orbit coupling. They hold for this slab and coverage, and the slab's size wasn't varied for this case.", "These are differences between minima. No barrier was calculated, nor any decomposition of the ligands, and each gas is the one written molecule, though some would condense or form larger ones."], "values": [{"quantity": "energy to take up the last ligand from its acid", "definition": "[the surface with 1 SCH₃ on its In atom and 1 F fewer] + CH₃SH → [the surface with 2 SCH₃ on its In atom and 2 F fewer] + HF", "eV": {"r²SCAN+rVV10": 0.08, "HSE06-D3(BJ)": -0.1, "rev-vdW-DF2": -0.06, "RPBE": 0.4, "ωB97M-V": 0.07}, "agreement": "The 4 methods with dispersion disagree on the sign, and span 0.18 eV. RPBE, without dispersion, has the same sign as r²SCAN+rVV10."}, {"quantity": "energy for the atom to leave with its ligands", "definition": "[the surface with 2 SCH₃ on its In atom and 2 F fewer] → [the surface without its In atom and 3 F] + InF(SCH₃)₂", "eV": {"r²SCAN+rVV10": 4.23, "HSE06-D3(BJ)": 3.97, "rev-vdW-DF2": 3.44, "RPBE": 1.45, "ωB97M-V": 4.05}, "agreement": "The 4 methods with dispersion agree on the sign, and span 0.79 eV, or 19% of r²SCAN+rVV10's value. RPBE, without dispersion, has the same sign as r²SCAN+rVV10."}, {"quantity": "energy for the atom to leave as its plain halide", "definition": "[the starting surface] → [the surface without its In atom and 3 F] + InF₃", "eV": {"r²SCAN+rVV10": 4.86, "HSE06-D3(BJ)": 4.41, "rev-vdW-DF2": 3.85, "RPBE": 2.49, "ωB97M-V": 4.68}, "agreement": "The 4 methods with dispersion agree on the sign, and span 1.01 eV, or 21% of r²SCAN+rVV10's value. RPBE, without dispersion, has the same sign as r²SCAN+rVV10."}, {"quantity": "energy of the whole removal from this site", "definition": "[the starting surface] + 2 CH₃SH → [the surface without its In atom and 3 F] + InF(SCH₃)₂ + 2 HF", "eV": {"r²SCAN+rVV10": 4.0, "HSE06-D3(BJ)": 3.38, "rev-vdW-DF2": 2.97, "RPBE": 1.79, "ωB97M-V": 3.84}, "agreement": "The 4 methods with dispersion agree on the sign, and span 1.03 eV, or 26% of r²SCAN+rVV10's value. RPBE, without dispersion, has the same sign as r²SCAN+rVV10."}, {"quantity": "energy of the whole removal from the bulk crystal", "definition": "[one In atom's share of the bulk crystal] + 2 CH₃SH → InF(SCH₃)₂ + 2 HF", "eV": {"r²SCAN+rVV10": 2.81, "HSE06-D3(BJ)": 2.3, "rev-vdW-DF2": 2.06, "RPBE": 1.24, "ωB97M-V": 2.67}, "agreement": "The 4 methods with dispersion agree on the sign, and span 0.75 eV, or 27% of r²SCAN+rVV10's value. RPBE, without dispersion, has the same sign as r²SCAN+rVV10."}], "states": {"about": "All of these are r²SCAN+rVV10's, unless a key names another method. An atom's number is its place in the cell, and a bonded neighbour is any atom within about 1.3 times the sum of the covalent radii. A slab's gap and edges are those of the whole thin slab at its k-points, surface states and underside included, so they aren't the material's own. Where a molecule has no bound empty level, its LUMO is a state of its box. The dipole is the whole cell's, and is positive where its positive end is on top. Numbers differ from state to state. Positions are those of the reacting atom, its ligands and their bonded neighbours, or of the atoms around a vacancy, with the vacuum along +z.", "each": [{"state": "the starting surface", "formula": "In₂₄F₇₂", "bonded_neighbours_Å": {"In22": "F41 2.08, F42 2.08, F74 2.09, F86 2.09, F88 2.10, F91 2.13"}, "bonds_that_tie_it_to_the_surface_Å": {"In22": [2.08, 2.08, 2.09, 2.09, 2.1, 2.13]}, "bader_charges_e": {"In22": 2.23}, "gap_eV": {"r²SCAN+rVV10": 4.75, "HSE06-D3(BJ)": 6.19}, "band_edges_from_the_vacuum_eV": {"r²SCAN+rVV10": {"highest_filled": -9.62, "lowest_empty": -4.87}, "HSE06-D3(BJ)": {"highest_filled": -10.73, "lowest_empty": -4.55}}, "dipole_e_Å": -0.01, "positions_Å": "In22 2.01 -0.08 14.93; F41 0.46 1.10 15.64; F42 1.37 0.62 13.08; F74 3.32 1.38 15.64; F86 3.42 -1.03 13.72; F88 0.45 -1.48 14.90; F91 3.22 -1.28 16.20"}, {"state": "the surface with 1 SCH₃ on its In atom and 1 F fewer", "formula": "In₂₄CH₃SF₇₁", "other_starts_relaxed_by_dft_lie_higher_by_eV": [0.07, 0.24], "bonded_neighbours_Å": {"In22": "F42 2.08, F41 2.09, F85 2.10, F87 2.12, F73 2.13, S96 2.56"}, "bonds_that_tie_it_to_the_surface_Å": {"In22": [2.08, 2.09, 2.1, 2.12, 2.13]}, "ligands'_bonds_to_metal_atoms_Å": ["SCH₃: S96–In22 2.56, S96–In24 2.57"], "rise_from_its_starting_place_Å": 0.08, "bader_charges_e": {"In22": 2.08, "S96": -0.43, "sum over the ligands": -0.32}, "gap_eV": {"r²SCAN+rVV10": 2.94, "HSE06-D3(BJ)": 3.84}, "dipole_e_Å": 0.31}, {"state": "the surface with 2 SCH₃ on its In atom and 2 F fewer", "formula": "In₂₄C₂H₆S₂F₇₀", "other_starts_relaxed_by_dft_lie_higher_by_eV": [0.23, 0.24, 0.26], "bonded_neighbours_Å": {"In22": "F85 2.08, F41 2.10, F73 2.15, F87 2.16, S95 2.52, S100 2.61"}, "bonds_that_tie_it_to_the_surface_Å": {"In22": [2.08, 2.1, 2.15, 2.16]}, "ligands'_bonds_to_metal_atoms_Å": ["SCH₃: S95–In21 2.54, S95–In22 2.52", "SCH₃: S100–In22 2.61, S100–In24 2.54"], "rise_from_its_starting_place_Å": 0.12, "bader_charges_e": {"In22": 1.92, "S95": -0.42, "S100": -0.45, "sum over the ligands": -0.66}, "gap_eV": {"r²SCAN+rVV10": 2.87, "HSE06-D3(BJ)": 3.72}, "band_edges_from_the_vacuum_eV": {"r²SCAN+rVV10": {"highest_filled": -6.76, "lowest_empty": -3.9}, "HSE06-D3(BJ)": {"highest_filled": -7.29, "lowest_empty": -3.57}}, "dipole_e_Å": 0.58, "positions_Å": "In21 -0.87 2.56 15.01; In22 1.99 -0.12 15.05; In24 4.43 -2.53 14.92; F41 1.35 0.60 13.18; F73 3.25 1.54 15.58; F85 3.47 -0.97 13.86; F87 0.45 -1.58 14.70; S95 0.14 0.78 16.50; C96 1.09 1.62 17.82; H97 0.40 2.21 18.41; H98 1.51 0.82 18.43; H99 1.87 2.24 17.41; S100 3.49 -1.21 16.88; C101 2.39 -2.34 17.80; H102 2.94 -3.24 18.07; H103 2.08 -1.81 18.70; H104 1.53 -2.61 17.20"}, {"state": "CH₃SH", "formula": "CH₄S", "bonded_neighbours_Å": {"H1": "S2 1.34"}, "bader_charges_e": {"H1": -0.06, "S2": 0.02}}, {"state": "HF", "formula": "HF", "bonded_neighbours_Å": {"H1": "F2 0.92"}, "bader_charges_e": {"H1": 0.72, "F2": -0.72}}, {"state": "the surface without its In atom and 3 F", "formula": "In₂₃F₆₉", "other_starts_relaxed_by_dft_lie_higher_by_eV": [0.22, 0.49, 0.71, 0.75], "bonded_neighbours_Å": {"F41": "In21 2.05, In8 2.10", "In21": "F40 1.93, F34 2.05, F41 2.05, F81 2.09, F69 2.09", "F40": "In21 1.93", "F84": "In9 2.07, In23 2.17", "F72": "In20 2.10, In17 2.14", "In23": "F59 2.07, F75 2.09, F68 2.10, F87 2.10, F74 2.15, F84 2.17", "F87": "In23 2.10, In9 2.14", "In9": "F84 2.07, F77 2.09, F82 2.10, F88 2.10, F43 2.10, F87 2.14"}, "gap_eV": {"r²SCAN+rVV10": 3.93, "HSE06-D3(BJ)": 5.39}, "dipole_e_Å": -0.36, "positions_Å": "In9 -5.19 -0.58 14.92; In21 -0.12 1.24 14.42; In23 -7.16 -3.26 14.96; F40 -0.06 1.31 16.34; F41 1.30 0.51 13.12; F72 3.00 3.24 15.85; F84 -6.94 -1.30 14.07; F87 -6.02 -2.05 16.24"}, {"state": "InF(SCH₃)₂", "formula": "InC₂H₆S₂F", "other_starts_relaxed_by_dft_lie_higher_by_eV": [0.13], "bonded_neighbours_Å": {"In1": "F2 1.97, S3 2.36, S8 2.36"}, "bader_charges_e": {"In1": 1.42, "F2": -0.74, "S3": -0.41, "S8": -0.41}, "homo_lumo_gap_eV": {"r²SCAN+rVV10": 3.74, "HSE06-D3(BJ)": 4.51}, "positions_Å": "In1 8.43 9.17 7.88; F2 7.67 10.33 9.28; S3 9.58 10.48 6.29; C4 9.31 12.13 7.05; H5 9.77 12.84 6.36; H6 8.25 12.36 7.14; H7 9.79 12.20 8.02; S8 7.86 6.93 8.31; C9 6.97 7.16 9.90; H10 6.51 6.20 10.11; H11 7.66 7.41 10.70; H12 6.21 7.92 9.82"}, {"state": "InF₃", "formula": "InF₃", "bonded_neighbours_Å": {"In1": "F4 1.92, F3 1.92, F2 1.92"}, "bader_charges_e": {"In1": 2.05, "F4": -0.68}}]}, "run_times": ["r²SCAN+rVV10 relaxation in our DFT code, with the learned potential PET-MAD choosing the steps, 18 runs (92 to 104 atoms): 27 to 223 s each on 16 vCPUs (AMD EPYC, AMD EPYC 9755, Intel Xeon).", "r²SCAN+rVV10 single point in our DFT code, with a search for lower electronic states, 18 runs (92 to 104 atoms): 34 to 146 s each on 16 vCPUs (AMD EPYC, AMD EPYC 9755, Intel Xeon, Intel Xeon 6975P-C).", "search for low forms with the learned potential PET-MAD and D3(BJ), 7 runs (92 to 104 atoms): 867 to 2,732 s each on 16 vCPUs (AMD EPYC, Intel Xeon).", "search for low forms with the learned potential PET-MAD and D3(BJ) (96 atoms): 1,426 s on 32 vCPUs (AMD EPYC).", "rev-vdW-DF2 single point in our DFT code, with a search for lower electronic states, 5 runs (92 to 104 atoms): 29 to 76 s each on 16 vCPUs (AMD EPYC, AMD EPYC 9755, Intel Xeon, Intel Xeon 6975P-C).", "RPBE single point in our DFT code, with a search for lower electronic states, 5 runs (92 to 104 atoms): 19 to 84 s each on 16 vCPUs (AMD EPYC, AMD EPYC 9755, Intel Xeon, Intel Xeon 6975P-C).", "HSE06-D3(BJ) single point in our DFT code, with a search for lower electronic states, 2 runs (92 to 96 atoms): 15 s each on one H200.", "ωB97M-V single point in our DFT code, with a search for lower electronic states, 2 runs (92 to 96 atoms): 20 to 52 s each on one H200.", "HSE06-D3(BJ) single point in our DFT code, with a search for lower electronic states, 3 runs (92 to 104 atoms): 12 to 16 s each on one H100.", "ωB97M-V single point in our DFT code, with a search for lower electronic states, 3 runs (92 to 104 atoms): 25 to 36 s each on one H100.", "search for a molecule's low forms with the learned potential OrbMol-v2, 4 runs (2 to 12 atoms): 11 to 39 s each on 8 vCPUs (AMD EPYC).", "r²SCAN+rVV10 relaxation of a molecule in our DFT code, with the learned potential OrbMol-v2 choosing the steps, 5 runs (2 to 12 atoms): 12 to 33 s each on 16 vCPUs (AMD EPYC).", "r²SCAN+rVV10 single point of a molecule in our DFT code, with a search for lower electronic states, 5 runs (2 to 12 atoms): 32 to 70 s each on 8 vCPUs (AMD EPYC).", "rev-vdW-DF2 single point of a molecule in our DFT code, with a search for lower electronic states, 4 runs (2 to 12 atoms): 18 to 114 s each on 8 vCPUs (AMD EPYC, Intel Xeon).", "RPBE single point of a molecule in our DFT code, with a search for lower electronic states, 4 runs (2 to 12 atoms): 9 to 40 s each on 8 vCPUs (AMD EPYC, AMD EPYC 9755).", "HSE06-D3(BJ) single point of a molecule in our DFT code, with a search for lower electronic states, 3 runs (2 to 6 atoms): 19 to 25 s each on 8 vCPUs (AMD EPYC).", "ωB97M-V single point of a molecule in our DFT code, with a search for lower electronic states, 3 runs (2 to 6 atoms): 58 to 85 s each on 8 vCPUs (AMD EPYC).", "HSE06-D3(BJ) single point of a molecule in our DFT code, with a search for lower electronic states (12 atoms): 12 s on one H100.", "ωB97M-V single point of a molecule in our DFT code, with a search for lower electronic states (12 atoms): 19 s on one H100.", "r²SCAN+rVV10 single point of the bulk crystal in our DFT code, with a search for lower electronic states (8 atoms): 4 s on 16 vCPUs (AMD EPYC).", "rev-vdW-DF2 single point of the bulk crystal in our DFT code, with a search for lower electronic states (8 atoms): 5 s on 16 vCPUs (AMD EPYC).", "RPBE single point of the bulk crystal in our DFT code, with a search for lower electronic states (8 atoms): 4 s on 16 vCPUs (AMD EPYC).", "HSE06-D3(BJ) single point of the bulk crystal in our DFT code, with a search for lower electronic states (8 atoms): 83 s on 16 vCPUs (AMD EPYC).", "ωB97M-V single point of the bulk crystal in our DFT code, with a search for lower electronic states (8 atoms): 22 s on one H200."]}